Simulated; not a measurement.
{"film": "amorphous In–Mg oxide (In:Mg = 5:1)", "defect": "one added H", "series": "Added H atoms in amorphous In–Mg oxide (In:Mg = 5:1), from site to site", "method": "Plane-wave PAW DFT in our DFT code, at the one k-point (¼, ¼, ¼) and at the film's own fixed lattice. r²SCAN found the structures, with the middle of a smooth cutoff at 330 eV in the searches and then at 540 eV. HSE06, DD-PBE0 and HISS are single points at those structures, at 510 eV. DD-PBE0 has 1/ε∞ = 0.254 of exact exchange, by the film's calculated ε∞, and HISS is a double range-separated hybrid. An even number of electrons was relaxed without spin, and then tested for a lower magnetic state in r²SCAN, but in the hybrids only at saddles with a narrow gap. \"HSE06, relaxed\" is no single point, but has each structure converged again in HSE06. At each charge DFT relaxed starting structures about the site, and for a full shell that stayed there a learned potential proposed more. The lowest form at the site was taken, which needn't be the lowest in the cell. Where hops were searched, it then settled, step by step, into any lower minimum that it reaches with its electrons kept, either over less than 0.2 eV or, if that minimum is no hop away, by a way no higher than its lowest hop. Values are for the settled form unless they say otherwise. H was searched throughout one sphere, of radius 3.5 Å about an O, so its forms lie at different places. At +1 it's a hydroxyl. At −1 it was searched as H⁻ on metal, and separately as a hydroxyl beside two electrons that metals trap within 4.2 Å of the H, and a level takes the lower of those in each method unless it says otherwise. That second search mostly began by drawing two metals together as the O between them made way, or by making room for a lone pair on any Sn, Sb or Ge. It had no learned potential, hops or settling, so how fast its form arises is unknown, and charge 0 wasn't started from it. A hop moves an O or H by over 1.5 Å to another site, or changes what an H is bonded to. It keeps any trapped electrons at every minimum and saddle on its way, and in r²SCAN has a barrier back of at least 0.15 eV. Its barrier is r²SCAN's highest saddle over the start, with no zero-point energy or correction for images. Where it has several, those within 0.1 eV of that one were tested too, and some lower ones, as where its prefactor is large. Its rate adds the waiting time over any of them that lengthens the wait by a quarter or more in some method. An untested one may still be the slowest. A rate is along that one way, and counts no time in any minimum but the start. A hop's end may fall further. A single hop may be undone, so these aren't the activation energies of diffusion. Climbing-image nudged elastic bands (NEBs) ran towards the likeliest neighbouring minima. A saddle was sought at each hump, and any that converged was relaxed down both sides, until saddles, or NEBs with no hump, joined the two ends, or a few rounds had run. The lowest hops found are given, with each sort of end in turn. Rates are from harmonic transition-state theory with quantum modes and no thermal expansion, times Skodje and Truhlar's tunnelling factor for a parabolic barrier. A prefactor is one saddle's rate divided by exp(−barrier/kT), so it includes the zero-point energy, which the barrier leaves out. Every method's rate has r²SCAN's prefactor, in which any other mode within 15 cm⁻¹ of zero counts as 15. The modes are the whole cell's, at the lower cutoff. Structures and charges are r²SCAN's. A metal counts as bonded to O and to H within 2.65 and 2.45 Å for In and 2.65 and 2.45 Å for Mg. A bond to O is broken or made if it passes that by 0.15 Å on both sides. Coordinates are in Å from the O, the vacant site, the H or the middle of two H.", "film's_making": "The film is modelled by 6 cubic and periodic cells of 145 atoms, with no surface and no hydrogen of their own. They're fully oxidised (In at +3, Mg at +2), so no cation dopes them, and they have no carriers. A learned potential cooled each from a melt, at 30 K/ps from 1,900 to 700 K, at no pressure. Its cations began mixed at random, and cells so small can't show whether they would separate. 2 more of this film's cells were dropped for beginning to crystallise. r²SCAN relaxed the cells to zero pressure, though a cube keeps a shear stress, mostly of 1 to 2 GPa, and aged them: it put a vacancy (neutral, and +2) or a proton at each O, or a hydride beside each metal atom, relaxed, undid that and relaxed again, and kept forms that were over 0.04 eV lower with no O–O or metal–metal bond. A wider search can still find lower ones. A sputtered or ALD film isn't made so, and its structure may differ.", "known_errors": "A random sample of defects was repeated, across some tens of amorphous oxides of In or Sn with various other cations. At the same structures, 55 r²SCAN barriers differed in VASP by 0.04 eV (root mean square; 5% of their mean). Against the RPA at the same structures, 227 barriers differed by 14% of their mean in r²SCAN, 8% in HSE06, 7% in DD-PBE0 and 18% in HISS (root mean squares). On average r²SCAN's were 7% lower, and HISS's 7% higher. The following tests are of the same methods in amorphous In–Ga–Zn oxides, and not in this film. At 34 sites r²SCAN's search was repeated with twice the effort and another seed. Of their 50 lowest barriers, 37 stayed within 0.05 eV. The rest moved by a median of 24%, and three several-fold, mostly as the defect began in another form. At the full cutoff and with opposite finite differences, 12 hops' r²SCAN prefactors moved by 0.08 of a decade (root mean square; 20%), but the harmonic approximation itself wasn't tested. Converged again in cells eight times as large, in r²SCAN at the lower cutoff, 61 barriers moved by 0.10 eV (root mean square; 12% of their mean), and most where the defect rearranges the film widely. Nine more had saddles whose filled level lay over r²SCAN's conduction edge or within 0.3 eV of it, and at least four of those ionised. Even with their electrons kept at the defect, the nine fell by 25% on average (17% in HSE06 at those structures), and two by over 75%. ", "lab_check": "Nothing that this method gives for defects in this film has been checked against measurements. Against six measured amorphous oxides with Sn or Mg, HSE06's gaps were on average 31% too narrow, and HISS's and DD-PBE0's 12 and 15% off (root mean squares). What follows is of the same method in oxides of In, Ga and Zn alone. We found no measurement of single hops in a film, or of H⁻'s, so only H⁺'s long-range diffusion was tested. For H⁺ in crystalline In₂O₃, HSE06's diffusivity at 450 °C was 6 times the measured one, within our bar of 30 times, but its activation energy was 44% (0.21 eV) too high, which misses our bar of 25%. In amorphous InGaZnO₄, HSE06's diffusivity (a geometric mean of eight cells) was off from four measured ones by a factor of 12 (from the logarithms' root mean square), within the bar of 30, being about 12 times too low at 100 °C and 19 times too high at 400. Its activation energy was 54% (0.44 eV) over the slope through those four, which misses the bar of 25%, and the other methods' were 46 to 68% over. The search was widened after the first comparison, in which HSE06 had a factor of 14 and 61%. The four are from one study, by way of a later paper's figure, of films rich in H whose ratio we took to be 1:1:1, and don't lie on one line: deuterium's slope up to 200 °C is 0.89 eV, and H's from 300 °C is 1.29. In crystalline ZnO, where we set no bar as measured slopes disagree, HSE06's diffusivity at 300 °C was about 85 times two measured ones, which traps may lower. Models of films' anneals and transistors' drift that were built on like calculations have missed their tests against measurements.", "cell": {"atoms": "In50 Mg10 O85", "side_Å": 12.35, "film's_density_g/cm³": 6.47}, "site": "cell 6, site 115, an O that was chosen at random, apart from its cell's others", "charges": [{"charge": "+1", "start": {"hydrogen_is": "a hydroxyl", "hydrogen": [{"nearest_O_Å": 1.044, "next_O_Å": 1.41, "between_those_O_Å": 2.45, "nearest_O's_metals": "Mg at 2.06 Å (5 O), In at 2.16 Å (6 O), In at 2.16 Å (6 O)", "Bader_charge_e": 0.62}]}, "search": "30 relaxations at neighbouring places, 52 NEBs and 50 saddles", "hops": [{"hop": "the proton moves to another O", "saddles_on_the_way": 3, "at_the_highest": "a rearrangement on the way", "H_moves_Å": [2.52], "film's_change": {"furthest_move": "Mg by 0.69 Å", "move_over_0.5_Å": "1 Mg and 1 In", "bonds_broken": "3 In–O and 1 Mg–O", "bonds_made": "3 In–O and 1 Mg–O"}, "saddle": {"its_unstable_mode_moves_most": "O", "hydrogen": [{"nearest_O_Å": 0.984, "next_O_Å": 1.82, "between_those_O_Å": 2.67, "nearest_O's_metals": "In at 2.23 Å (5 O), In at 2.33 Å (6 O), In at 2.40 Å (5 O)", "Bader_charge_e": 0.58}], "moving_O's_metals": "In at 2.08 Å (5 O), In at 2.09 Å (5 O), In at 2.12 Å (6 O)", "atoms_within_3.5_Å_of_the_moving_O_xyz": "O 0.00 0.00 0.00; In -0.74 1.90 -0.42; In 0.75 -1.54 -1.19; In -0.15 0.02 2.12; In 2.52 1.11 0.19; In -2.55 -1.19 0.00; O -1.37 -1.80 -1.71; O -0.21 -2.09 1.98; O -2.47 0.18 1.51; O -0.34 2.20 1.88; O 2.35 -0.09 -1.74; O 2.10 0.10 2.03; O 1.21 2.65 -0.45; O -1.42 1.53 -2.36; O 2.35 -2.23 0.00", "imaginary_wavenumber_cm⁻¹": 93}, "end": {"hydrogen_is": "a hydroxyl", "hydrogen": [{"nearest_O_Å": 0.987, "next_O_Å": 1.76, "between_those_O_Å": 2.62, "nearest_O's_metals": "In at 2.26 Å (6 O), In at 2.26 Å (5 O), In at 2.34 Å (6 O)", "Bader_charge_e": 0.58}]}, "end_over_the_start_eV": {"r²SCAN": 0.33, "HSE06": 0.46, "DD-PBE0": 0.46, "HISS": 0.63, "HSE06, relaxed": 0.47}, "barrier_eV": {"r²SCAN": 0.51, "HSE06": 0.56, "DD-PBE0": 0.56, "HISS": 0.67, "HSE06, relaxed": 0.54}, "barrier's_range_across_methods": {"eV": 0.16, "percent_of_their_mean": 28}, "zero-point_change_eV": 0.01, "rates": {"100 °C": {"prefactor_THz": 14.0, "log10_of_the_rate_per_second": {"r²SCAN": 6.3, "HSE06": 5.6, "DD-PBE0": 5.6, "HISS": 4.1, "HSE06, relaxed": 5.8}, "range_in_decades": 2.2, "H's_rate_over_D's": 0.7}, "250 °C": {"prefactor_THz": 19.0, "log10_of_the_rate_per_second": {"r²SCAN": 8.4, "HSE06": 7.9, "DD-PBE0": 7.9, "HISS": 6.9, "HSE06, relaxed": 8.1}, "range_in_decades": 1.5, "H's_rate_over_D's": 0.7}, "400 °C": {"prefactor_THz": 23.0, "log10_of_the_rate_per_second": {"r²SCAN": 9.6, "HSE06": 9.2, "DD-PBE0": 9.2, "HISS": 8.4, "HSE06, relaxed": 9.3}, "range_in_decades": 1.2, "H's_rate_over_D's": 0.8}}, "notes": ["In HISS there is little or no barrier back, so the end wouldn't last."]}, {"hop": "the proton moves to another O", "saddles_on_the_way": 3, "at_the_highest": "H turns on its O", "H_moves_Å": [2.65], "film's_change": {"furthest_move": "In by 1.43 Å", "move_over_0.5_Å": "1 In, 1 Mg and 1 O", "bonds_broken": "5 In–O and 1 Mg–O", "bonds_made": "3 In–O and 1 Mg–O"}, "saddle": {"its_unstable_mode_moves_most": "H", "hydrogen": [{"nearest_O_Å": 0.968, "next_O_Å": 1.93, "between_those_O_Å": 2.71, "nearest_O's_metals": "Mg at 2.11 Å (5 O), In at 2.20 Å (6 O), In at 2.27 Å (6 O)", "Bader_charge_e": 0.55}], "atoms_within_3.5_Å_of_the_moving_H_xyz": "H 0.00 0.00 0.00; O 0.78 -0.04 -0.58; O -0.96 -1.24 1.12; In 1.14 -1.57 1.05; O -2.11 0.63 -0.42; In -0.51 1.24 -1.83; O 0.36 1.12 1.99; In -1.68 0.72 1.68; Mg -1.96 -1.40 -0.70; Mg 0.98 -1.42 -2.15; O -0.99 -0.96 -2.40; O 0.07 3.04 -0.49; In 1.64 2.48 1.08; O 1.00 -2.91 -0.80; O 3.00 1.30 -0.06", "imaginary_wavenumber_cm⁻¹": 290}, "end": {"hydrogen_is": "a hydroxyl", "hydrogen": [{"nearest_O_Å": 1.026, "next_O_Å": 1.49, "between_those_O_Å": 2.49, "nearest_O's_metals": "In at 2.10 Å (6 O), Mg at 2.14 Å (5 O), In at 2.15 Å (5 O)", "Bader_charge_e": 0.61}]}, "end_over_the_start_eV": {"r²SCAN": 0.58, "HSE06": 0.7, "DD-PBE0": 0.7, "HISS": 0.88, "HSE06, relaxed": 0.69}, "barrier_eV": {"r²SCAN": 1.13, "HSE06": 1.23, "DD-PBE0": 1.23, "HISS": 1.38, "HSE06, relaxed": 1.23}, "barrier's_range_across_methods": {"eV": 0.24, "percent_of_their_mean": 20}, "zero-point_change_eV": -0.02, "rates": {"100 °C": {"prefactor_THz": 34.0, "log10_of_the_rate_per_second": {"r²SCAN": -1.8, "HSE06": -3.1, "DD-PBE0": -3.2, "HISS": -5.1, "HSE06, relaxed": -3.1}, "range_in_decades": 3.3, "H's_rate_over_D's": 0.9}, "250 °C": {"prefactor_THz": 41.0, "log10_of_the_rate_per_second": {"r²SCAN": 2.7, "HSE06": 1.7, "DD-PBE0": 1.7, "HISS": 0.3, "HSE06, relaxed": 1.8}, "range_in_decades": 2.3, "H's_rate_over_D's": 0.9}, "400 °C": {"prefactor_THz": 49.0, "log10_of_the_rate_per_second": {"r²SCAN": 5.2, "HSE06": 4.5, "DD-PBE0": 4.4, "HISS": 3.4, "HSE06, relaxed": 4.5}, "range_in_decades": 1.8, "H's_rate_over_D's": 1.0}}}, {"hop": "the proton moves to another O", "saddles_on_the_way": 4, "H_moves_Å": [3.34], "film's_change": {"furthest_move": "In by 1.11 Å", "move_over_0.5_Å": "1 In and 1 Mg", "bonds_broken": "4 In–O and 1 Mg–O", "bonds_made": "4 In–O and 1 Mg–O"}, "saddle": {"its_unstable_mode_moves_most": "H", "hydrogen": [{"nearest_O_Å": 0.982, "next_O_Å": 1.71, "between_those_O_Å": 2.6, "nearest_O's_metals": "In at 2.08 Å (6 O), In at 2.12 Å (6 O), Mg at 2.29 Å (6 O)", "Bader_charge_e": 0.57}], "atoms_within_3.5_Å_of_the_moving_H_xyz": "H 0.00 0.00 0.00; O -0.26 0.91 0.25; O -0.32 -1.68 0.07; Mg -0.02 -0.95 -1.75; Mg -2.05 -0.51 0.39; O 1.80 0.03 -1.34; In 0.67 0.59 2.09; O -1.85 -0.04 -1.64; In -1.51 2.06 -1.01; O -1.53 -0.25 2.40; O 2.05 -1.00 1.73; In 1.76 2.17 -1.24; O 1.91 2.18 1.02; In 1.00 -2.79 1.35; O -2.99 1.38 0.53; In 3.21 -0.94 -0.17; O 0.06 2.52 -2.30", "imaginary_wavenumber_cm⁻¹": 227}, "end": {"hydrogen_is": "a hydroxyl", "hydrogen": [{"nearest_O_Å": 0.978, "next_O_Å": 1.95, "between_those_O_Å": 2.9, "nearest_O's_metals": "Mg at 2.04 Å (5 O), In at 2.24 Å (6 O), In at 2.37 Å (6 O)", "Bader_charge_e": 0.58}]}, "end_over_the_start_eV": {"r²SCAN": -0.09, "HSE06": 0.09, "DD-PBE0": 0.1, "HISS": 0.3, "HSE06, relaxed": 0.1}, "barrier_eV": {"r²SCAN": 1.23, "HSE06": 1.33, "DD-PBE0": 1.34, "HISS": 1.51, "HSE06, relaxed": 1.32}, "barrier's_range_across_methods": {"eV": 0.28, "percent_of_their_mean": 21}, "zero-point_change_eV": -0.03, "other_saddles_that_slow_it": [{"over_r²SCAN's_highest_eV": {"r²SCAN": -0.04, "HSE06": -0.01, "DD-PBE0": 0.0, "HISS": 0.05}, "imaginary_wavenumber_cm⁻¹": 932, "zero-point_change_eV": -0.13, "prefactor_THz": {"100 °C": 980.0, "250 °C": 470.0, "400 °C": 330.0}}], "rates": {"100 °C": {"prefactor_THz": 34.0, "log10_of_the_rate_per_second": {"r²SCAN": -3.1, "HSE06": -4.5, "DD-PBE0": -4.6, "HISS": -6.9, "HSE06, relaxed": -4.3}, "range_in_decades": 3.9, "H's_rate_over_D's": 0.9}, "250 °C": {"prefactor_THz": 37.0, "log10_of_the_rate_per_second": {"r²SCAN": 1.7, "HSE06": 0.7, "DD-PBE0": 0.6, "HISS": -1.1, "HSE06, relaxed": 0.8}, "range_in_decades": 2.8, "H's_rate_over_D's": 0.9}, "400 °C": {"prefactor_THz": 40.0, "log10_of_the_rate_per_second": {"r²SCAN": 4.4, "HSE06": 3.6, "DD-PBE0": 3.5, "HISS": 2.2, "HSE06, relaxed": 3.7}, "range_in_decades": 2.2, "H's_rate_over_D's": 1.0}}, "notes": ["Its rates, and H's over D's (in r²SCAN), count the other saddle given too, while the barrier and the prefactor beside them are those of r²SCAN's highest alone. A height over it is from single points at both saddles, as the search left them, with spin tested only at a narrow gap. Relaxed HSE06 takes HSE06's."]}], "notes": ["It also shifts to and from a neighbouring place, over less than 0.2 eV and with too low a barrier back to count as a hop."]}, {"charge": "−1", "start": {"hydrogen_is": "H on metal", "hydrogen": [{"nearest_O_Å": 2.317, "its_metals": "In at 1.80 Å (5 O), Mg at 2.04 Å (5 O), In at 2.38 Å (5 O)", "Bader_charge_e": -0.48}]}, "search": "22 relaxations at neighbouring places, 12 NEBs and 21 saddles", "ionising": "It can give electrons to the conduction band, as it becomes a hydroxyl. In r²SCAN the lowest such way found has its top 0.40 eV over the start. That is only an upper bound, and has no rate, since the band lies well over its true edge at this k-point.", "hops": [{"hop": "H moves among the metals", "saddles_on_the_way": 2, "H_moves_Å": [3.13], "film's_change": {"furthest_move": "O by 1.16 Å", "move_over_0.5_Å": "1 O and 1 In", "bonds_broken": "2 In–O", "bonds_made": "1 In–O"}, "saddle": {"its_unstable_mode_moves_most": "H", "hydrogen": [{"nearest_O_Å": 2.143, "its_metals": "In at 1.71 Å (5 O), In at 2.18 Å (5 O)", "Bader_charge_e": -0.37}], "atoms_within_3.5_Å_of_the_moving_H_xyz": "H 0.00 0.00 0.00; In 0.46 -0.81 -1.43; O 1.80 0.23 1.14; In -0.15 0.37 2.15; O -1.57 1.35 0.86; O -1.82 -0.33 -1.66; O -1.36 -1.41 1.82; In -2.70 -0.36 0.31; O 0.89 0.83 -2.74; Mg -1.12 2.75 -0.44; O 0.21 -2.91 -0.77; In 2.14 2.22 0.86; O 0.83 3.29 -0.32; O 2.37 -1.61 -1.92", "imaginary_wavenumber_cm⁻¹": 190}, "end": {"hydrogen_is": "H on metal", "hydrogen": [{"nearest_O_Å": 2.371, "its_metals": "In at 1.83 Å (4 O), In at 2.23 Å (5 O), In at 2.40 Å (6 O)", "Bader_charge_e": -0.44}]}, "end_over_the_start_eV": {"r²SCAN": -0.08, "HSE06": -0.03, "DD-PBE0": -0.03, "HISS": 0.03, "HSE06, relaxed": -0.03}, "barrier_eV": {"r²SCAN": 0.22, "HSE06": 0.12, "DD-PBE0": 0.12, "HISS": 0.04, "HSE06, relaxed": 0.1}, "barrier's_range_across_methods": {"eV": 0.18, "percent_of_their_mean": 150}, "zero-point_change_eV": 0.01, "other_saddles_that_slow_it": [{"over_r²SCAN's_highest_eV": {"r²SCAN": -0.04, "HSE06": 0.11, "DD-PBE0": 0.11, "HISS": 0.28}, "imaginary_wavenumber_cm⁻¹": 52, "zero-point_change_eV": -0.04, "prefactor_THz": {"100 °C": 48.0, "250 °C": 42.0, "400 °C": 40.0}}], "rates": {"100 °C": {"prefactor_THz": 3.1, "log10_of_the_rate_per_second": {"r²SCAN": 9.6, "HSE06": 10.4, "DD-PBE0": 10.4, "HISS": 9.4, "HSE06, relaxed": 10.7}, "range_in_decades": 1.3, "H's_rate_over_D's": 1.3}, "250 °C": {"prefactor_THz": 3.5, "log10_of_the_rate_per_second": {"r²SCAN": 10.4, "HSE06": 11.1, "DD-PBE0": 11.1, "HISS": 10.6, "HSE06, relaxed": 11.3}, "range_in_decades": 0.8, "H's_rate_over_D's": 1.2}, "400 °C": {"prefactor_THz": 3.7, "log10_of_the_rate_per_second": {"r²SCAN": 10.9, "HSE06": 11.5, "DD-PBE0": 11.4, "HISS": 11.2, "HSE06, relaxed": 11.6}, "range_in_decades": 0.7, "H's_rate_over_D's": 1.2}}, "notes": ["Its rates, and H's over D's (in r²SCAN), count the other saddle given too, while the barrier and the prefactor beside them are those of r²SCAN's highest alone. A height over it is from single points at both saddles, as the search left them, with spin tested only at a narrow gap. Relaxed HSE06 takes HSE06's."]}, {"hop": "H moves among the metals", "saddles_on_the_way": 1, "H_moves_Å": [4.51], "film's_change": {"furthest_move": "O by 2.33 Å", "move_over_0.5_Å": "3 O", "bonds_broken": "4 In–O", "bonds_made": "4 In–O and 1 Mg–O"}, "saddle": {"its_unstable_mode_moves_most": "H", "hydrogen": [{"nearest_O_Å": 2.09, "its_metals": "In at 1.75 Å (4 O), Mg at 1.84 Å (5 O)", "Bader_charge_e": -0.46}], "atoms_within_3.5_Å_of_the_moving_H_xyz": "H 0.00 0.00 0.00; In 0.38 -0.11 -1.71; Mg 0.61 1.51 0.86; O 0.18 -2.07 0.26; O 0.25 0.12 2.32; O 1.12 1.84 -1.16; O -1.39 2.05 0.66; O -1.77 -0.05 -1.90; In -1.00 -1.53 1.84; O 2.63 -0.38 -1.23; In 2.27 -1.94 0.21; In -2.54 1.78 -1.03; Mg -1.41 1.48 2.64; O 2.55 2.11 1.03; O -2.91 -1.80 0.71", "imaginary_wavenumber_cm⁻¹": 104}, "end": {"hydrogen_is": "H on metal", "hydrogen": [{"nearest_O_Å": 2.717, "its_metals": "In at 1.85 Å (4 O), In at 1.92 Å (5 O)", "Bader_charge_e": -0.46}]}, "end_over_the_start_eV": {"r²SCAN": -0.33, "HSE06": -0.28, "DD-PBE0": -0.28, "HISS": -0.33, "HSE06, relaxed": -0.28}, "barrier_eV": {"r²SCAN": 0.97, "HSE06": 1.07, "DD-PBE0": 1.08, "HISS": 1.18, "HSE06, relaxed": 1.07}, "barrier's_range_across_methods": {"eV": 0.21, "percent_of_their_mean": 19}, "zero-point_change_eV": -0.05, "rates": {"100 °C": {"prefactor_THz": 160.0, "log10_of_the_rate_per_second": {"HSE06": -0.3, "DD-PBE0": -0.4, "HISS": -1.8, "HSE06, relaxed": -0.3}, "range_in_decades": 1.5, "H's_rate_over_D's": 1.0}, "250 °C": {"prefactor_THz": 150.0, "log10_of_the_rate_per_second": {"HSE06": 3.8, "DD-PBE0": 3.8, "HISS": 2.8, "HSE06, relaxed": 3.8}, "range_in_decades": 1.1, "H's_rate_over_D's": 1.0}, "400 °C": {"prefactor_THz": 150.0, "log10_of_the_rate_per_second": {"HSE06": 6.1, "DD-PBE0": 6.1, "HISS": 5.3, "HSE06, relaxed": 6.1}, "range_in_decades": 0.8, "H's_rate_over_D's": 1.0}}, "notes": ["At the saddle, in r²SCAN, the highest filled level lies over the conduction edge or within 0.3 eV of it, so in a larger cell the band may take its electrons."]}]}], "note_on_the_runs": "A run of rough relaxations has up to four, with the time of all and the steps of the longest.", "run_times": ["rough r²SCAN relaxations of a search, in our DFT code, 15 runs (146 atoms): 173 to 1,058 s each on 4 vCPUs (AMD EPYC, Intel Xeon).", "rough r²SCAN bands, with their saddles and descents, in our DFT code, 64 runs (146 atoms): 122 to 5,598 s each on 4 vCPUs (AMD EPYC, Intel Xeon).", "r²SCAN saddle search and single point, in our DFT code, 6 runs (146 atoms): 152 to 514 s each on 8 vCPUs (AMD EPYC, Intel Xeon).", "single points in HSE06, DD-PBE0, HISS, with the search for lower states, in our DFT code, 10 runs (146 atoms): 35 to 121 s each on one H100.", "HSE06 saddle search and single point, in our DFT code, 5 runs (146 atoms): 26 to 36 s each on one H100.", "r²SCAN relaxation and single point, in our DFT code, 5 runs (146 atoms): 129 to 445 s each on 8 vCPUs (AMD EPYC, Intel Xeon).", "HSE06 relaxation and single point, in our DFT code, 5 runs (146 atoms): 20 to 22 s each on one H100.", "the whole cell's rough r²SCAN force constants, by finite differences, in our DFT code, 9 runs (146 atoms): 141 to 179 s each on one H100.", "single points in r²SCAN, HSE06, DD-PBE0, HISS, with the search for lower states, in our DFT code, 4 runs (146 atoms): 36 to 44 s each on one H100."]}